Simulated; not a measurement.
{"formula": "MnPd3Zn", "space_group": "Cmcm", "property": "magnetic ground state among collinear orders", "method": {"name": "r²SCAN", "program": "dft", "known_error": "On metals of V to Ni other than oxides and halides in our tests, it told rightly whether a magnet has a net moment or is an antiferromagnet in 82 of 96, made strong magnets' net moments 14% too large on average, and gave moments to 13 of 22 that have no magnetic order. Its competing phases and elements may have used any of our builds. Put on one zero, their energies agreed within 0.13 meV per atom in nine of ten, but about one magnetic run in fifty ended in another state."}, "notes": ["The moments are spins alone, and a site's is that within a sphere whose radius is about 0.4 of its atom's shortest bond.", "A label such as Pd1 counts that element's sites, in the structure's order.", "Plain r²SCAN's moments in the antiferromagnetic metals that we tested were about right where the measured ones are large, but 1 to 2 μB too high where those are about 2 μB or less. Plain r²SCAN also gives moments, small or large, to many metals that have no magnetic order."], "caution": "Some of these results are doubtful; see the notes after them.", "values": {"magnetic_order": "antiferromagnetic", "kind_of_order_is_decided_in_this_method": true, "net_moment_μB_per_formula_unit": 0.0, "site_moments_μB": {"Mn": [4.07, -4.07], "Pd1": [0.11, -0.11], "Pd3": [0.13, -0.13]}, "list_of_orders": [{"order": "the ground state's order (spins opposed in none of the Mn–Mn pairs at 4.11 Å, all at 4.47 Å and all at 5.57 Å)", "energy_meV_per_magnetic_atom": -19.8}, {"order": "spins opposed in none of the Mn–Mn pairs at 4.11 Å, all at 4.47 Å and none at 5.57 Å", "energy_meV_per_magnetic_atom": -11.7}, {"order": "spins opposed in half of the Mn–Mn pairs at 4.11 Å, half at 4.47 Å and half at 5.57 Å", "energy_meV_per_magnetic_atom": -0.6}, {"order": "parallel spins", "energy_meV_per_magnetic_atom": 0}, {"order": "spins opposed in all of the Mn–Mn pairs at 4.11 Å, half at 4.47 Å and half at 5.57 Å", "energy_meV_per_magnetic_atom": 15.5}]}, "structure": {"cell": {"a": 4.084, "b": 17.469, "c": 4.061}, "sites": [["Mn", "4c", 0, 0.1505, 0.25], ["Pd", "4c", 0, 0.5556, 0.25], ["Pd", "4c", 0, 0.7503, 0.25], ["Pd", "4c", 0, 0.9434, 0.25], ["Zn", "4c", 0, 0.3495, 0.25]], "relaxed_in": "r²SCAN", "starting_structure": "a calculated one from the Alexandria database"}, "ground_state": {"method": "r²SCAN", "program": "dft", "energy_above_hull_meV_per_atom": 31}, "notes_on_the_results": {"notes": ["By their coarse meshes of k-points, the list's energies can be several meV off.", "Spins are parallel out to 4.08 Å, and opposed in all of the Mn–Mn pairs at 4.51 Å and in all at 5.64 Å. The spins form alternating (010) layers, 3.5 to 5.3 Å apart.", "This is the lowest state found from eight collinear starts. The list's distances and energies, per Mn, are from rougher runs with fewer k-points, on the structure relaxed from parallel spins. With the two compared states relaxed and with the full k-points, this state lies 28 meV per Mn below parallel spins. The list leaves out further states, from +0.5 up."]}}